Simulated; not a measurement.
{"material": "amorphous Hf₈₀Ta₁₅Zr₅ oxide", "nominal_atomic_percent": {"Hf": 26.02, "O": 67.48, "Ta": 4.88, "Zr": 1.63}, "how_its_cells_were_made": "The learned potential PET-MAD-S 1.6 cooled 6 melts of about 100 atoms (starting temperature 4000 to 4500 K) at 87 to 99 K/ps, with its pressure corrected to DFT's, to 45% of their starting temperature, and then to 300 K in a few ps. VASP, in r²SCAN+rVV10 without spin, then relaxed each glass's atoms and volume at 0 K. Springs kept the hot anions from pairing. So fast a quench leaves more disorder than a real glass has, and the composition may really crystallise or unmix.", "cell": "Number 2 of 6. One cell's values scatter about the glass's.", "atoms_in_the_cell": {"Hf": 26, "O": 69, "Ta": 6, "Zr": 1}, "structure": {"method": "A learned potential's quench, last relaxed in r²SCAN+rVV10 by our DFT code.", "cubic_cell_side_angstrom": 10.814, "positions_angstrom": {"Hf": [[1.67, 2.65, 7.86], [0.85, 9.44, 4.08], [2.68, 8.06, 9.73], [5.97, 7.96, 4.07], [4.84, 9.2, 6.85], [0.07, 5.66, 9.58], [7.18, 0.42, 6.08], [10.47, 10.06, 10.36], [4.76, 2.14, 8.22], [9.77, 4.59, 1.72], [9.63, 2.56, 9.89], [4.86, 5.58, 7.05], [8.21, 10.75, 2.74], [7.74, 8.03, 0.52], [2.98, 1.02, 0.12], [0.73, 4.66, 4.58], [10.69, 7.58, 1.69], [0.59, 1.78, 2.54], [3.35, 3.59, 2.84], [6.16, 2.33, 0.63], [3.24, 6.83, 2.49], [6.04, 2.93, 4.63], [7.15, 10.45, 9.19], [9.25, 6.9, 4.67], [7.44, 4.78, 9.33], [4.78, 9.38, 1.18]], "O": [[10.51, 5.92, 3.17], [8.92, 6.62, 1.31], [0.8, 8.32, 10.74], [2.35, 2.4, 1.62], [8.44, 7.83, 6.24], [2.37, 5.28, 3.56], [3.57, 7.64, 0.68], [9.93, 8.42, 3.51], [7.9, 4.3, 2.27], [7.46, 1.1, 1.47], [6.11, 7.12, 1.38], [4.58, 0.54, 1.35], [0.58, 3.83, 9.23], [4.97, 6.07, 3.4], [2.9, 5.91, 6.37], [1.59, 8.05, 2.7], [10.18, 0.29, 3.11], [7.83, 3.52, 5.09], [0.99, 0.45, 0.5], [1.27, 0.97, 6.38], [5.12, 7.37, 5.95], [3.41, 9.85, 10.45], [9.59, 5.07, 5.41], [9.39, 9.27, 1.13], [3.92, 10.63, 5.71], [9.26, 4.66, 10.45], [7.44, 6.56, 3.74], [0.45, 3.57, 6.37], [6.07, 4.66, 0.3], [2.91, 1.32, 8.93], [5.93, 1.2, 9.72], [1.86, 2.85, 4.15], [9.25, 1.47, 6.02], [5.48, 3.58, 2.57], [8.62, 8.78, 9.51], [6.38, 8.65, 8.16], [5.61, 4.03, 8.57], [6.35, 9.53, 5.36], [5.12, 4.4, 5.55], [7.64, 2.9, 10.26], [4.33, 8.56, 3.03], [0.55, 5.8, 0.72], [8.93, 0.57, 10.01], [10.33, 2.69, 0.97], [0.44, 6.76, 5.59], [4.24, 2.73, 10.67], [3.37, 2.39, 6.6], [5.71, 0.08, 7.66], [10.76, 1.58, 8.45], [8.66, 3.56, 8.03], [6.09, 2.07, 6.47], [3.17, 3.91, 8.55], [6.87, 5.94, 7.55], [3.11, 8.64, 7.8], [10.45, 3.42, 3.34], [6.35, 9.47, 10.78], [6.96, 9.17, 2.6], [10.55, 9.67, 5.72], [4.04, 6.45, 9.08], [7.28, 6.7, 9.89], [0.25, 9.76, 8.44], [7.24, 1.01, 4.17], [1.33, 6.91, 8.53], [3.51, 5.06, 1.3], [2.25, 8.66, 5.31], [1.89, 0.31, 3.64], [9.39, 6.27, 8.4], [8.45, 10.54, 7.51], [4.23, 2.03, 4.02]], "Ta": [[9.24, 3.38, 6.27], [7.96, 7.5, 8.03], [6.38, 5.43, 2.18], [1.86, 7.36, 6.64], [2.88, 1.2, 5.14], [10.44, 0.09, 7.09]], "Zr": [[4.13, 4.76, 10.18]]}}, "density": {"method": "The volume that VASP's r²SCAN+rVV10 gave after the learned potential's quench.", "known_error": "It was 4% from the measured density (root mean square) in 45 oxide glasses and dense films.", "g_per_cm3": 9.09}, "thermal_conductivity": {"method": "Calculated by the harmonic theory of Allen and Feldman, in r²SCAN+rVV10 without spin, by our plane-wave PAW DFT code. That relaxed the cell's atoms again at its volume, to 0.003 eV/Å, and found its force constants by perturbation theory, at 500 eV and Γ. They were interpolated to 4×4×4 wavevectors, with the long-ranged forces of the Born charges. A mode's diffusivity sums its couplings to the others by the heat flux, and we gave that sum's delta function a Gaussian's standard deviation of 1.1 meV, which is four spacings of the lower half of the modes. The modes have Bose–Einstein statistics, and the structure is frozen at every temperature. Anharmonicity, the long free paths of sound waves, any electrons' heat and a film's interfaces are left out.", "known_error": "It usually reads low, and it failed its check on films. For about 55 bulk oxide glasses at room temperature, it gave a median 0.8 of the measured value, and 0.65 to 1.1 for eight in ten. About a quarter of those were measured as diffusivities, which we multiplied by our own heat capacities. For 19 oxide and nitride films the median was 0.8 too, but that range was 0.5 to 1.6, and it predicted the changes between one laboratory's films no better than assuming none. In–Zn and In–Ga–Zn oxides read 0.45 to 0.75, and no oxide of Hf or Zr could be checked. Other temperatures are nearly unchecked, and the cold values can be much lower still, as Si₃N₄'s was at 100 K.", "at_300_k_w_per_m_k": 0.836, "along_x_y_and_z_at_300_k_w_per_m_k": [0.834, 0.858, 0.814], "by_temperature_w_per_m_k": {"100 K": 0.409, "150 K": 0.563, "200 K": 0.682, "250 K": 0.771, "300 K": 0.836, "400 K": 0.918, "500 K": 0.965, "600 K": 0.993}}, "dielectric_response": {"method": "Perturbation theory in r²SCAN+rVV10 by our DFT code, on a shifted 2×2×2 mesh, with the ions' part from the harmonic modes at Γ. One soft mode can dominate that part in a cell.", "known_error": "These weren't themselves checked against measurements. In 356 oxide cells both constants were a median 2% above those of a method in VASP, whose static constant erred by about 25% against measured oxides. That one was 1.6 to 1.8 times too high for five of nine films with much La or Zr, and only 0.4 to 0.6 of the four highest measured constants, those of Nb₂O₅, SrTa₂O₆, LaLuO₃ and a bismuth borate.", "electronic_dielectric_constant": 4.44, "static_dielectric_constant": 21.3, "mean_born_charges_e": {"Hf": 5.08, "O": -2.51, "Ta": 6.0, "Zr": 4.97}}, "run_times": ["r²SCAN+rVV10 relaxation, perturbation theory with a field and Allen–Feldman sums in our DFT code (102 atoms): 822 s on 16 vCPUs (AMD EPYC)."]}